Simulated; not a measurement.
{"formula": "Y2MnIr4P3", "space_group": "P-4m2", "property": "altermagnetism and spin splitting", "method": {"name": "r²SCAN", "program": "dft", "known_error": "Its classing of a given order agreed with a second analysis for all 137 antiferromagnets in our tests, so it is as sure as the calculated order and structure."}, "notes": ["In the calculated order, spins are opposed in all of the Mn–Mn pairs at 4.04 Å and in none at 5.71 Å. The real crystal's pattern can be another.", "The values leave out spin–orbit coupling.", "The remaining notes are on the crystal's structure and ground state.", "r²SCAN can give a metal moments that are too large, or that the real one lacks, and can choose the wrong order."], "structure": {"cell": {"a": 4.037, "c": 9.913}, "sites": [["Y", "2g", 0, 0.5, 0.2515], ["Mn", "1a", 0, 0, 0], ["Ir", "1c", 0.5, 0.5, 0.5], ["Ir", "1d", 0, 0, 0.5], ["Ir", "2g", 0, 0.5, 0.8668], ["P", "1b", 0.5, 0.5, 0], ["P", "2g", 0, 0.5, 0.6379]], "relaxed_in": "r²SCAN", "starting_structure": "a calculated one from the Alexandria database"}, "values": {"is_altermagnet": false, "largest_spin_moment_within_a_sphere_μB": 3.1}, "ground_state": {"method": "r²SCAN", "program": "dft", "energy_above_hull_meV_per_atom": 46, "magnetic_order": "antiferromagnetic"}, "notes_on_the_results": {"notes": ["It isn't an altermagnet, since a translation takes one spin's atoms to the other's, which makes the two spins' bands the same at every k-point. None of the orders that were searched is one."]}}